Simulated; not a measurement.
{"formula": "C14H12Cl2O2", "space_group": "P-1", "property": "effective masses", "method": {"name": "r²SCAN+rVV10 without spin–orbit coupling or phonons, as the bare bands' conductivity masses, averaged over each edge's carriers at 300 K", "program": "The DFT code and BoltzTraP2 26.3.1", "known_error": "We have no test on crystals of molecules or on bands as narrow as its electrons', whose masses depend strongly on the functional, and whose real carriers often hop as small polarons."}, "notes": ["A carrier's mass is the harmonic mean over directions.", "The distance to the next band is the least at one k-point, among the states within 0.1 eV of the edge.", "A density-of-states mass gives the effective density of states at 300 K, and can lie under the conductivity mass where a band isn't parabolic.", "Values are capped at 50 mₑ. A heavier mass is only rough, and the interpolation's noise can make it far too light.", "Coordinates of k are in the reciprocal axes of the conventional cell.", "The remaining notes are on the crystal's structure and ground state.", "In a crystal of molecules, the gap in r²SCAN+rVV10 was typically 35 to 45% narrower than by G₀W₀ in our tests."], "values": {"electron_mass_mₑ": 7.3, "electron_masses_by_direction_mₑ": {"along a": 2.7, "at 3° from the normal to the ab plane": 36, "at 2° from the normal to the ac plane": "over 50"}, "electron_density_of_states_mass_mₑ": 6.2, "effective_density_of_conduction_states_at_300_K_per_cm3": 3.9e+20, "conduction_bottom_at": "zone-boundary point k = (0, 0, 0.5)", "distance_to_the_next_conduction_band_eV": 0.03, "hole_mass_mₑ": 3.0, "hole_masses_by_direction_mₑ": {"along a": 1.0, "at 6° from [01−1]": "over 50", "at 20° from [1−1−1]": "over 50"}, "hole_density_of_states_mass_mₑ": 5.4, "effective_density_of_valence_states_at_300_K_per_cm3": 3.2e+20, "valence_top_at": "zone-boundary point k = (0.5, 0.5, 0.5)", "distance_to_the_next_valence_band_eV": 0.03}, "structure": {"cell": {"a": 4.277, "b": 9.912, "c": 14.514, "alpha": 88.74, "beta": 87.68, "gamma": 78.28}, "sites": [["C", "2i", 0.0194, 0.2865, 0.439], ["C", "2i", 0.0152, 1.0041, 0.8547], ["C", "2i", 0.0624, 0.1903, 0.2769], ["C", "2i", 0.1146, 0.291, 0.3411], ["C", "2i", 0.092, 0.9186, 0.6977], ["C", "2i", 0.137, 0.0999, 0.1197], ["C", "2i", 0.129, 0.0135, 0.7624], ["C", "2i", 0.1798, 0.1996, 0.1839], ["C", "2i", 0.2732, 0.3939, 0.3092], ["C", "2i", 0.3397, 0.3053, 0.1574], ["C", "2i", 0.3464, 0.6518, 0.1612], ["C", "2i", 0.389, 0.404, 0.2178], ["C", "2i", 0.3657, 0.1433, 0.6498], ["C", "2i", 0.4395, 0.4849, 0.8145], ["H", "2i", 0.0474, 0.0818, 0.9028], ["H", "2i", 0.1383, 0.3483, 0.4832], ["H", "2i", 0.1815, 0.9251, 0.6277], ["H", "2i", 0.2306, 0.1078, 0.0497], ["H", "2i", 0.1602, 0.6871, 0.2136], ["H", "2i", 0.1577, 0.1606, 0.6065], ["H", "2i", 0.2852, 0.4634, 0.7607], ["H", "2i", 0.2846, 0.5208, 0.8741], ["H", "2i", 0.43, 0.3095, 0.0865], ["H", "2i", 0.4701, 0.2346, 0.6495], ["H", "2i", 0.4549, 0.9437, 0.3757], ["H", "2i", 0.4859, 0.731, 0.1479], ["O", "2i", 0.17, 0.7786, 0.526], ["O", "2i", 0.2723, 0.1211, 0.7438], ["Cl", "2i", 0.1392, 0.64, 0.0561], ["Cl", "2i", 0.3226, 0.5233, 0.3837]], "relaxed_in": "r²SCAN+rVV10", "starting_structure": "a measured one from the Crystallography Open Database"}, "ground_state": {"method": "r²SCAN+rVV10", "program": "dft", "energy_above_hull_meV_per_atom": 218, "magnetic_order": "none"}, "notes_on_the_results": {"notes": ["Electrons, whose edge lies at the zone-boundary point k = (0, 0, 0.5): 2.70 mₑ along a, 35.7 at 3° from the normal to the ab plane and 100 at 2° from the normal to the ac plane, with a harmonic mean of 7.34. Their density-of-states mass, with all bands and valleys, is 6.21 mₑ. At the edge's own wavevector, the next band lies 0.10 eV higher. Among the states within 0.1 eV of the edge, that vertical distance falls to about 0.03 eV.", "Holes, whose edge lies at the zone-boundary point k = (0.5, 0.5, 0.5): 1.00 mₑ along a, 96 at 6° from [01−1] and 980 at 20° from [1−1−1], with a harmonic mean of 2.96. Their density-of-states mass, with all bands and valleys, is 5.42 mₑ. At the edge's own wavevector, the next band lies 0.06 eV lower. Among the states within 0.1 eV of the edge, that vertical distance falls to about 0.03 eV.", "The remaining notes are on the crystal's structure and ground state.", "Its volume ends 7% smaller than in the measured structure from which it began. The calculation leaves out thermal and zero-point expansion."]}, "run_times": {"this_property": ["r²SCAN+rVV10 single point with band energies, 6 runs (60 atoms, 20 k-points): from 7 s (bands at 1 k-point) to 46 s (bands at 320 k-points) on 16 vCPUs (AMD EPYC), summing to 2.9 min.", "BoltzTraP2, band interpolation and Boltzmann transport (60 atoms, 4 bands, 566 irreducible k-points): 4 s on 4 vCPUs (AMD EPYC).", "Together these used 47 vCPU-minutes."]}}